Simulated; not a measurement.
{"material": "amorphous Mg₀.₇Si₀.₃O₁.₃ on 4H-SiC", "family": "amorphous insulators on GaN and silicon carbide", "design": {"channel": "4H-SiC", "host": "Mg", "guest": "Si", "share": 0.3, "nitrogen": 0}, "what": "one cell of amorphous Mg₀.₇Si₀.₃O₁.₃", "formula": "Mg38O70Si16", "method": "Quenched from the melt with the learned potential PET-MAD, which also gave the vibrations, and relaxed with its cell in r²SCAN (our DFT code). The gap with vibrations is from one snapshot, so its difference from the gap at rest is noisy. A gap is at Γ. It passes over one filled level for every 20 anions, and up to as many empty ones that are spread over fewer than ten atoms. The optical permittivity is from r²SCAN in VASP.", "check_against_measurements": {"summary": "Barriers for holes were compared with 18 photoemission values from three groups, mostly of simple oxides on GaN. A change of insulator within one group's values was 0.63 eV off, against 1.03 eV for predicting no change, but among the metal oxides alone it was hardly better than predicting no change. Barriers for electrons failed the same check (1.6 eV off, no better than no change), and oxynitrides, the interface's own dipole and the other properties are unchecked.", "properties": {"barrier for holes": {"bar": "missed, with an error in a change of 0.63 eV, where 0.5 was allowed and predicting no change gives 1.03", "least_change_taken_as_resolved": "0.65 eV"}}, "failed": {"barrier for electrons": "an error in a change of 1.63 eV, against a bar of 0.50 and 1.60 for predicting no change"}}, "known_limit": "Against 12 measured cases on GaN and SiC, ten of this method's conduction edges were within about 0.8 eV, as often high as low. MgO's was about 3 eV too low, and that of an oxide of Al and Ti 1.5 eV too high. So a change in the barrier for electrons between insulators was no better than predicting none.", "caveats": ["By our own rule, a cell is partly crystallised if its cations' strongest Bragg peak is over half a perfect crystal's. Glassy ones have 0.15 to 0.4 of it, and some lie between.", "The hybrid's gaps of these glasses can miss those of real films by about 2 eV either way. Silica's is 9.9 eV against a measured 8.9 (Afanas'ev and Stesmans, 2000), and MgO's barriers on GaN are 2.3 eV for holes and 0.1 for electrons, against a measured 1.2 and 2.8 (Supardan and colleagues, 2019)."], "quench_ps": 14.4, "partly_crystallised": false, "density_g_cm3": 2.821, "optical_permittivity_zz": 2.606, "gap_ev": {"r2scan": 4.182, "hse06": 5.239, "dielectric_dependent_pbe0": 7.289, "dielectric_dependent_pbe0_with_vibrations": 6.989}, "cations": {"Mg": {"anions_around": 4.579, "median_bond_angstrom": 2.029}, "Si": {"anions_around": 4.0, "median_bond_angstrom": 1.633}}, "largest_force_left_ev_angstrom": 0.012, "structure_from_learned_potential": {"lattice_angstrom": [[11.37, 0.0, 0.0], [0.0, 11.37, 0.0], [0.0, 0.0, 11.37]], "sites_fractional": [["Si", 0.9418, 0.1113, 0.0491], ["O", 0.3662, 0.2553, 0.6521], ["O", 0.3234, 0.5037, 0.5114], ["O", 0.2662, 0.7377, 0.0026], ["O", 0.9014, 0.1888, 0.4199], ["O", 0.4226, 0.7289, 0.1684], ["O", 0.0946, 0.5417, 0.5971], ["Mg", 0.2936, 0.2873, 0.275], ["O", 0.424, 0.4135, 0.3067], ["Si", 0.8128, 0.7532, 0.6705], ["O", 0.3019, 0.9228, 0.8134], ["O", 0.707, 0.0567, 0.1457], ["O", 0.926, 0.0833, 0.192], ["O", 0.6152, 0.5765, 0.1885], ["Mg", 0.1678, 0.4141, 0.5], ["O", 0.3927, 0.5413, 0.0297], ["Mg", 0.1804, 0.0337, 0.8972], ["Mg", 0.1088, 0.5229, 0.778], ["Si", 0.1188, 0.879, 0.2536], ["Si", 0.8229, 0.3081, 0.395], ["O", 0.1295, 0.2358, 0.2313], ["Mg", 0.0348, 0.373, 0.2253], ["Si", 0.5699, 0.0226, 0.1388], ["Mg", 0.5131, 0.4048, 0.6789], ["Mg", 0.0973, 0.8042, 0.0241], ["Si", 0.9667, 0.5565, 0.0691], ["Mg", 0.8169, 0.7234, 0.9519], ["Si", 0.326, 0.6508, 0.0994], ["O", 0.886, 0.9954, 0.9847], ["Mg", 0.6892, 0.209, 0.0197], ["Mg", 0.7101, 0.5394, 0.5294], ["Mg", 0.3419, 0.57, 0.8646], ["Si", 0.1037, 0.1424, 0.6555], ["O", 0.0815, 0.8912, 0.8749], ["Si", 0.7008, 0.2629, 0.7427], ["Si", 0.7385, 0.8964, 0.4499], ["Mg", 0.1747, 0.8065, 0.7617], ["O", 0.464, 0.6355, 0.3982], ["O", 0.4583, 0.5529, 0.739], ["O", 0.8659, 0.2283, 0.0146], ["Mg", 0.2754, 0.2856, 0.7993], ["O", 0.085, 0.4596, 0.3604], ["Mg", 0.9358, 0.3616, 0.6509], ["O", 0.0026, 0.8231, 0.1927], ["Si", 0.4194, 0.8744, 0.7488], ["O", 0.6621, 0.1755, 0.8481], ["Mg", 0.1961, 0.908, 0.4827], ["O", 0.3712, 0.9222, 0.4098], ["O", 0.7014, 0.664, 0.6558], ["O", 0.2272, 0.6487, 0.7678], ["Mg", 0.57, 0.2573, 0.4766], ["Mg", 0.8388, 0.9257, 0.1423], ["O", 0.8223, 0.8172, 0.7977], ["Mg", 0.1188, 0.6189, 0.299], ["Mg", 0.1979, 0.1021, 0.1373], ["O", 0.6947, 0.2542, 0.3657], ["O", 0.0578, 0.4408, 0.0628], ["O", 0.957, 0.5884, 0.2081], ["O", 0.2329, 0.4315, 0.8691], ["Mg", 0.581, 0.6674, 0.7857], ["O", 0.8112, 0.8538, 0.567], ["O", 0.3397, 0.2955, 0.0929], ["Mg", 0.953, 0.3555, 0.9453], ["Mg", 0.3784, 0.8786, 0.9902], ["O", 0.3161, 0.0709, 0.0082], ["O", 0.4952, 0.9821, 0.6898], ["O", 0.198, 0.7782, 0.3245], ["O", 0.1656, 0.1573, 0.7814], ["Mg", 0.032, 0.13, 0.3215], ["Mg", 0.3343, 0.6288, 0.6338], ["Si", 0.3973, 0.1891, 0.0135], ["O", 0.4353, 0.1319, 0.4659], ["O", 0.5342, 0.025, 0.2804], ["O", 0.5315, 0.9069, 0.0718], ["O", 0.4836, 0.7981, 0.8494], ["Mg", 0.6192, 0.6714, 0.3314], ["O", 0.4183, 0.2297, 0.8793], ["O", 0.0776, 0.1273, 0.0108], ["Mg", 0.8683, 0.7322, 0.2702], ["O", 0.188, 0.9268, 0.1389], ["Mg", 0.6946, 0.4737, 0.9324], ["O", 0.076, 0.2707, 0.5995], ["O", 0.2625, 0.2792, 0.4439], ["Mg", 0.8535, 0.1008, 0.5717], ["O", 0.6779, 0.4018, 0.7737], ["O", 0.9902, 0.6675, 0.9847], ["O", 0.9718, 0.4265, 0.7987], ["Si", 0.0457, 0.6729, 0.5613], ["O", 0.8356, 0.4068, 0.5021], ["Mg", 0.7665, 0.0906, 0.3103], ["O", 0.7186, 0.0359, 0.4786], ["O", 0.8237, 0.2309, 0.6808], ["Mg", 0.7444, 0.4621, 0.1712], ["O", 0.3229, 0.1124, 0.2634], ["O", 0.6379, 0.3706, 0.0629], ["Mg", 0.6056, 0.719, 0.0794], ["O", 0.8452, 0.4913, 0.0268], ["O", 0.811, 0.8968, 0.3275], ["O", 0.8642, 0.3783, 0.2769], ["O", 0.7715, 0.7711, 0.1155], ["O", 0.9948, 0.0491, 0.6619], ["O", 0.1, 0.9775, 0.3567], ["O", 0.2168, 0.0846, 0.5675], ["O", 0.5216, 0.1443, 0.0735], ["Mg", 0.9205, 0.5252, 0.3823], ["Mg", 0.3692, 0.7628, 0.3253], ["O", 0.0024, 0.6758, 0.4259], ["Mg", 0.5064, 0.1386, 0.7593], ["Mg", 0.4976, 0.897, 0.5345], ["O", 0.6646, 0.6405, 0.9296], ["Mg", 0.2352, 0.4323, 0.0417], ["O", 0.2286, 0.5764, 0.1721], ["O", 0.5941, 0.2423, 0.6448], ["Si", 0.3156, 0.191, 0.5364], ["O", 0.9338, 0.68, 0.6524], ["O", 0.5512, 0.4415, 0.5039], ["Si", 0.4365, 0.4967, 0.4242], ["Si", 0.4101, 0.0459, 0.3462], ["Mg", 0.5013, 0.4503, 0.1427], ["O", 0.7697, 0.616, 0.3848], ["O", 0.3941, 0.7948, 0.6299], ["Mg", 0.9324, 0.9508, 0.8242], ["O", 0.133, 0.7859, 0.5882], ["O", 0.6159, 0.8246, 0.4355]]}, "structure_after_r2scan": {"lattice_angstrom": [[11.594, 0.151, -0.006], [0.151, 11.114, -0.206], [-0.006, -0.206, 11.392]], "sites_fractional": [["Si", 0.9478, 0.1117, 0.0522], ["O", 0.3676, 0.269, 0.651], ["O", 0.3223, 0.5098, 0.5016], ["O", 0.262, 0.7254, 0.9902], ["O", 0.9003, 0.1889, 0.4218], ["O", 0.401, 0.7425, 0.1606], ["O", 0.0834, 0.5426, 0.5933], ["Mg", 0.2962, 0.2869, 0.2744], ["O", 0.4248, 0.4175, 0.2999], ["Si", 0.8046, 0.7638, 0.671], ["O", 0.2863, 0.9321, 0.7809], ["O", 0.7106, 0.0591, 0.1491], ["O", 0.9312, 0.0881, 0.1945], ["O", 0.6144, 0.5888, 0.184], ["Mg", 0.168, 0.4179, 0.4954], ["O", 0.3913, 0.5334, 0.0326], ["Mg", 0.183, 0.0327, 0.89], ["Mg", 0.108, 0.5198, 0.7753], ["Si", 0.1154, 0.8797, 0.2591], ["Si", 0.8208, 0.3113, 0.3971], ["O", 0.1328, 0.2361, 0.2325], ["Mg", 0.0322, 0.3727, 0.2205], ["Si", 0.5772, 0.0221, 0.1457], ["Mg", 0.5106, 0.4014, 0.6664], ["Mg", 0.0988, 0.8023, 0.0212], ["Si", 0.9645, 0.5556, 0.0668], ["Mg", 0.8198, 0.7227, 0.9485], ["Si", 0.3177, 0.6469, 0.0954], ["O", 0.8924, 0.9921, 0.9894], ["Mg", 0.6953, 0.2075, 0.0222], ["Mg", 0.7053, 0.545, 0.5278], ["Mg", 0.3335, 0.5741, 0.8672], ["Si", 0.1097, 0.1472, 0.6551], ["O", 0.0835, 0.8892, 0.8754], ["Si", 0.703, 0.2627, 0.7433], ["Si", 0.7349, 0.9074, 0.4535], ["Mg", 0.1716, 0.8054, 0.7548], ["O", 0.463, 0.6424, 0.3912], ["O", 0.4552, 0.5488, 0.7459], ["O", 0.8702, 0.2289, 0.0157], ["Mg", 0.2843, 0.285, 0.8011], ["O", 0.0831, 0.46, 0.3577], ["Mg", 0.9335, 0.3657, 0.6487], ["O", 0.0007, 0.824, 0.1997], ["Si", 0.4103, 0.8757, 0.7465], ["O", 0.6705, 0.1751, 0.849], ["Mg", 0.1904, 0.9109, 0.4879], ["O", 0.3735, 0.9162, 0.4076], ["O", 0.6929, 0.679, 0.655], ["O", 0.2233, 0.6435, 0.759], ["Mg", 0.6002, 0.1881, 0.4831], ["Mg", 0.8492, 0.9244, 0.1426], ["O", 0.8214, 0.8241, 0.8009], ["Mg", 0.1125, 0.6193, 0.2975], ["Mg", 0.2018, 0.0988, 0.1369], ["O", 0.6964, 0.2578, 0.367], ["O", 0.0546, 0.4357, 0.0585], ["O", 0.9549, 0.5855, 0.2071], ["O", 0.2304, 0.4326, 0.871], ["Mg", 0.5728, 0.6704, 0.7877], ["O", 0.8036, 0.8729, 0.575], ["O", 0.3271, 0.2786, 0.0892], ["Mg", 0.9552, 0.3503, 0.9377], ["Mg", 0.3846, 0.8661, 0.0152], ["O", 0.3214, 0.0486, 0.0082], ["O", 0.4961, 0.9739, 0.6892], ["O", 0.1912, 0.7774, 0.3318], ["O", 0.1646, 0.1675, 0.7837], ["Mg", 0.038, 0.1401, 0.3273], ["Mg", 0.3373, 0.6208, 0.6365], ["Si", 0.3962, 0.1719, 0.0136], ["O", 0.4363, 0.1266, 0.4697], ["O", 0.5387, 0.0284, 0.2861], ["O", 0.5443, 0.8983, 0.0823], ["O", 0.4657, 0.8054, 0.856], ["Mg", 0.6175, 0.6768, 0.3327], ["O", 0.4173, 0.2103, 0.8806], ["O", 0.0806, 0.1246, 0.012], ["Mg", 0.8694, 0.7342, 0.2758], ["O", 0.1837, 0.9206, 0.144], ["Mg", 0.6926, 0.4762, 0.9351], ["O", 0.0751, 0.2732, 0.5954], ["O", 0.2653, 0.2791, 0.442], ["Mg", 0.866, 0.0966, 0.5717], ["O", 0.6787, 0.4045, 0.775], ["O", 0.9902, 0.6668, 0.9849], ["O", 0.9713, 0.4302, 0.7979], ["Si", 0.0361, 0.6769, 0.5587], ["O", 0.8348, 0.4129, 0.5049], ["Mg", 0.7826, 0.0945, 0.3063], ["O", 0.7138, 0.0519, 0.4819], ["O", 0.8246, 0.2305, 0.6797], ["Mg", 0.7476, 0.4702, 0.1739], ["O", 0.3266, 0.105, 0.2623], ["O", 0.6423, 0.3731, 0.0659], ["Mg", 0.6202, 0.7268, 0.0787], ["O", 0.8435, 0.4947, 0.0248], ["O", 0.812, 0.9061, 0.3351], ["O", 0.8645, 0.3765, 0.2793], ["O", 0.7808, 0.7703, 0.1164], ["O", 0.0071, 0.0493, 0.6582], ["O", 0.0986, 0.9838, 0.3628], ["O", 0.2246, 0.0897, 0.5696], ["O", 0.5217, 0.1378, 0.0747], ["Mg", 0.9197, 0.5253, 0.3849], ["Mg", 0.3574, 0.7576, 0.3219], ["O", 0.994, 0.6815, 0.4231], ["Mg", 0.5211, 0.129, 0.7662], ["Mg", 0.4915, 0.8777, 0.5339], ["O", 0.6659, 0.6482, 0.9255], ["Mg", 0.2308, 0.4251, 0.041], ["O", 0.2215, 0.5776, 0.1678], ["O", 0.5962, 0.2353, 0.6484], ["Si", 0.3201, 0.1959, 0.5372], ["O", 0.9211, 0.6852, 0.643], ["O", 0.5507, 0.4594, 0.5047], ["Si", 0.439, 0.5011, 0.4209], ["Si", 0.4118, 0.0403, 0.3472], ["Mg", 0.5064, 0.4567, 0.1447], ["O", 0.7668, 0.6158, 0.3809], ["O", 0.3973, 0.7825, 0.6308], ["Mg", 0.9368, 0.9499, 0.8276], ["O", 0.1215, 0.7895, 0.5875], ["O", 0.6198, 0.8317, 0.4353]]}, "run_times": ["r²SCAN and HSE06 on the channel's crystal in our DFT code (8 atoms): 8 s on 16 vCPUs (Intel Xeon).", "melt, quench and vibrations of the glass with PET-MAD, 6 runs (124 atoms): 2,793 to 3,827 s each on 4 vCPUs (AMD EPYC).", "r²SCAN relaxation of the glass in our DFT code, 6 runs (124 atoms): 147 to 289 s each on 16 vCPUs (AMD EPYC, Intel Xeon).", "levels of the glass in our DFT code, once with HSE06 and twice with dielectric-dependent PBE0, 6 runs (124 atoms): 283 to 440 s each on 16 vCPUs (AMD EPYC, Intel Xeon).", "melt and quench of the insulator on the channel with PET-MAD, 10 runs (295 atoms): 744 to 2,264 s each on 16 vCPUs (AMD EPYC, Intel Xeon).", "r²SCAN relaxation of the stack in our DFT code, 10 runs (391 atoms): 143 to 557 s each on 16 vCPUs (AMD EPYC, Intel Xeon)."]}